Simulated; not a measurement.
{"step": "SiH3SiH* → SiH3* + SiH*", "face": "MnP-type RhSi(011)", "about": "Part of a network of reactions for the thermal atomic layer deposition of RhSi on itself. The slab was cut from the crystal at rev-vdW-DF2's lattice (a = 5.570, b = 3.107, c = 6.393 Å), and is 7.0 Å thick, with its lowest 50% of atoms held and Si outermost. In rev-vdW-DF2 it had the lowest surface energy of 38 endings of 9 low-index faces that aren't polar, each in its smallest cell, at chemical potentials midway between those of the film's equilibria with its two neighbouring solids. In rev-vdW-DF2's tests of this slab with Cl, CO and an adatom, a finer k-mesh than the energies' moved an energy of adsorption by up to 0.02 eV (1.2%), and more held layers by 0.05 eV (3.8%), where the percentages are of those energies' mean size. The film is taken to be this form of the crystal, though it may grow in another, or be amorphous.", "method": "Plane-wave PAW DFT in our DFT code. rev-vdW-DF2 made the structures and vibrations, from starts that learned potentials proposed, and r²SCAN+rVV10, optB88-vdW and RPBE are single points on those structures. optB88-vdW is close kin to rev-vdW-DF2, so their agreement shows little, and RPBE has no dispersion, so it binds large fragments too weakly. A star marks what is adsorbed. Each fragment is alone in its cell on a clean face, where a film that grows is crowded and rough. Energies are electronic, with no zero-point energy unless they say so. The slab is Rh48Si48, with its lowest 48 atoms held, in a cell of 1.58 nm² by 25 Å, with a dipole correction. Its k-mesh is 2×2 shifted for structures and 2×2 shifted for energies, which are extrapolated from a Gaussian smearing of 0.2 eV. Each energy had a search for lower electronic states. rev-vdW-DF2's also tested for a magnet, and the other methods have spin only where it found one. Wavenumbers are with the slab held still, so by the reduced mass the stretch of a bond to one of its atoms is too low, by up to about half where that atom is much the lighter. Reactants and products are each at their lowest found, and apart, from runs that aren't among those timed here. Atoms count as bonded within 1.22 times the sum of their covalent radii plus 0.1 Å, and hollows of different stacking aren't told apart.", "search": "The learned potential PET-MAD began 18 scans and 40 guesses with the bonds half made, and refined the lowest, which it also tried at 24 other places. Another learned potential climbed from 32 copies of the lowest tops. DFT tried 4 of the lowest paths, and a lower one may exist. Moves between sites and conformers are taken to be faster than the step. One calculator jumped between all these structures, which is the likely cause of any warning on its trajectory's energy.", "known_errors": ["Against 15 barriers of small molecules on Ru, Rh, Ir and NiAl, derived from measurements (three are those of functionals that match molecular beams, one of them RPBE), the mean absolute error was 0.41 eV (46% of the mean size) in rev-vdW-DF2, 0.50 (55%) in r²SCAN+rVV10, 0.35 (39%) in optB88-vdW and 0.16 (18%) in RPBE. On average rev-vdW-DF2 put the 7 from the gas 0.56 eV (77%) too low, the 5 splittings on the surface 0.29 eV (31%) too low and the 3 recombinations 0.28 eV (22%) too high. In rev-vdW-DF2, 29 differences between them of over 0.2 eV (0.87 on average) were 58% off, and 86% had the right sign. So rev-vdW-DF2 missed our pass mark (0.2 eV and 25%, with differences under 50% off and 85% right in sign). RPBE met it. Trends between faces are barely tested. No measured case had a halogen, a precursor or a large ligand, or was on Mo or a silicide.", "A random 162 steps were searched again on PET-MAD alone, about three times as hard and from another seed. In rev-vdW-DF2 its top was over 0.1 eV lower (about 14% of a typical barrier) in 24, and that much higher in 11. Only 10 of the lower ones were converged saddles that lead to the products, and those were at most 0.5 eV lower.", "As a test of the program alone, VASP made r²SCAN+rVV10 single points on the same structures for 1099 steps of smaller fragments without spin. Its barriers differed from our DFT code's by a mean 0.004 eV (0.6% of their mean size), and by at most 0.03."], "outcome": "The top is a saddle that was converged on DFT's forces, with a negative curvature along its mode. DFT relaxations from its two sides gave the structures before and after it. Those could stop at 0.05 eV/Å, so either may be a shelf and no true minimum.", "top_above_the_reactants_eV": {"rev-vdW-DF2": 0.59, "r²SCAN+rVV10": 0.61, "optB88-vdW": 0.57, "RPBE": 0.65, "range": "0.08 eV, 13% of their mean size (0.04 eV without RPBE)"}, "reaction_energy_eV": {"rev-vdW-DF2": -0.4, "r²SCAN+rVV10": -0.44, "optB88-vdW": -0.39, "RPBE": -0.42, "range": "0.05 eV, 12% of their mean size (0.05 eV without RPBE)", "signs": "agree"}, "rates": {"about": "By transition-state theory, at kT/h over the highest in free energy of the top and the two sides, with no tunnelling, diffusion or count of equivalent paths. Where two fragments meet, a constant is per site, and is to be multiplied by both coverages. The adsorbate's atoms vibrate harmonically on a rigid slab, with imaginary modes and those under 50 cm⁻¹ raised to that, which understates the entropy of what is loosely bound.", "°C": [200, 300, 400], "forward": {"rev-vdW-DF2_zero_point_change_to_the_top_eV": -0.03, "rev-vdW-DF2_prefactor_over_the_top_at_300_°C_per_s": "6.7e+12", "log10_rate_constant_per_s": {"rev-vdW-DF2": [6.8, 7.9, 8.6], "r²SCAN+rVV10": [6.6, 7.7, 8.5], "optB88-vdW": [7.0, 8.1, 8.8], "RPBE": [6.1, 7.3, 8.2], "range": [0.9, 0.8, 0.6], "range_without_RPBE": [0.4, 0.4, 0.3]}}, "backward": {"rev-vdW-DF2_zero_point_change_to_the_top_eV": -0.02, "rev-vdW-DF2_prefactor_over_the_top_at_300_°C_per_s": "5.3e+12", "log10_rate_constant_per_s": {"rev-vdW-DF2": [2.3, 4.2, 5.5], "r²SCAN+rVV10": [1.7, 3.7, 5.0], "optB88-vdW": [2.8, 4.5, 5.8], "RPBE": [1.5, 3.5, 4.9], "range": [1.3, 1.0, 0.9], "range_without_RPBE": [1.1, 0.8, 0.8]}}}, "in_rev-vdW-DF2": {"apart": {"SiH3SiH*": "Si to 2 Rh and 1 Si; Si to 1 Rh and 1 Si; H to 1 Rh", "SiH3*": "Si to 2 Rh; H to 1 Rh", "SiH*": "Si to 4 Rh and 2 Si"}, "along_the_path": {"before": {"eV_against_the_top_on_the_structures_mesh": -0.58, "parting_Si1–Si3_Å": 2.43, "bonded": "Si to 2 Rh and 1 Si; Si to 1 Rh and 1 Si; H to 1 Rh"}, "top": {"eV_against_the_top_on_the_structures_mesh": 0.0, "parting_Si1–Si3_Å": 3.67, "bonded": "Si to 2 Rh; Si to 1 Rh and 1 Si; H to 1 Rh"}, "after": {"eV_against_the_top_on_the_structures_mesh": -0.47, "parting_Si1–Si3_Å": 4.78, "bonded": "Si to 3 Rh and 2 Si; Si to 1 Rh and 1 Si; H to 1 Rh"}}, "at_the_top": {"bonds_to_the_slab_Å": {"Si1–Rh(s)": [2.26, 2.29], "Si3–Si(s)": [2.32], "Si3–Rh(s)": [2.56], "H5–Rh(s)": [1.8]}, "own_bonds_Å": {"Si1–H2": 1.51, "Si3–H4": 1.49, "Si3–H5": 1.65, "Si3–H6": 1.5}, "bader_charge_e": 0.69, "bader_charges_e": {"Si1": 1.34, "H2": -0.61, "Si3": 1.74, "H4": -0.64, "H5": -0.49, "H6": -0.65}, "work_function_eV": {"clean": 4.84, "with_it": 4.63}, "d_band_centre_of_the_bonded_atoms_when_clean_eV": -2.07, "largest_move_of_a_slab_atom_Å": 0.3, "wavenumbers_cm-1": "86i 102 156 246 278 301 364 366 432 493 550 712 872 1186 1418 2060 2101 2145", "structure_Å": "Si1 0.00 0.00 1.10; H2 0.48 0.57 2.41; Si3 -0.78 -3.48 1.95; H4 -0.37 -4.46 3.00; H5 -2.04 -4.26 1.23; H6 -1.49 -2.31 2.56; Rh(s) 0.99 -0.84 -0.75; Rh(s) -1.65 0.13 -0.48; Rh(s) -1.31 -4.27 -0.42; Si(s) 0.80 -3.11 0.29"}}, "run_times": ["a search for a fragment's poses with the learned potential PET-MAD (102 atoms): 217 s on 16 vCPUs (AMD EPYC).", "a search for a step's saddles with the learned potential PET-MAD (102 atoms): 929 s on 16 vCPUs (AMD EPYC).", "rev-vdW-DF2 search for a saddle and its ends in our DFT code, with the learned potential PET-MAD choosing the steps, 2 runs (102 atoms): 456 to 2,053 s each on 16 vCPUs (AMD EPYC, Intel Xeon).", "rev-vdW-DF2 relaxation of a slab in our DFT code (96 atoms): 34 s on 16 vCPUs (AMD EPYC).", "rev-vdW-DF2 single point on a slab in our DFT code, with a search for lower electronic states, 3 runs (96 to 102 atoms): 30 to 365 s each on 16 vCPUs (AMD EPYC, Intel Xeon).", "r²SCAN+rVV10 single point on a slab in our DFT code, with a search for lower electronic states, 2 runs (96 to 102 atoms): 138 to 155 s each on 16 vCPUs (AMD EPYC).", "optB88-vdW single point on a slab in our DFT code, with a search for lower electronic states, 2 runs (96 to 102 atoms): 26 to 35 s each on 16 vCPUs (AMD EPYC).", "RPBE single point on a slab in our DFT code, with a search for lower electronic states, 2 runs (96 to 102 atoms): 19 to 31 s each on 16 vCPUs (AMD EPYC).", "searches for saddles and their ends with a learned potential, and not DFT (102 atoms): 17 s on one shared H100.", "rev-vdW-DF2 force constants of an adsorbate by finite differences in our DFT code (102 atoms): 869 s on 16 vCPUs (Intel Xeon)."]}